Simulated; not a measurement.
{"formula": "Cs2SnSe2S", "space_group": "C2/m", "property": "Bader charges", "method": {"name": "r²SCAN+rVV10, with Bader's analysis of the density", "program": "our DFT code", "known_error": "In our tests on over 100 crystals, our DFT code's and VASP's mean charges of an element differed by 0.01 e in the median, and by about 0.3 e at most, in perchlorates, where our DFT code's match a calculation with all the electrons."}, "notes": ["A Bader charge is not an oxidation state: in a salt it's usually smaller, and in an alloy it also counts how the atoms share the space.", "Our own script averages the atoms' charges, and gives any maximum of the density on a bond between two like atoms of a non-metal or metalloid to those atoms.", "The values leave out spin–orbit coupling.", "The remaining notes are on the crystal's structure and ground state.", "The gap in r²SCAN+rVV10 is typically 20 to 30% too narrow, by our tests."], "structure": {"cell": {"a": 14.582, "b": 7.392, "c": 10.486, "beta": 125.61}, "sites": [["Cs", "4i", 0.0825, 0, 0.3541], ["Cs", "4i", 0.2971, 0, 0.1773], ["Sn", "4i", 0.3818, 0, 0.8129], ["Se", "4i", 0.1953, 0, 0.7662], ["Se", "4i", 0.3925, 0, 0.5867], ["S", "4g", 0, 0.2542, 0]], "relaxed_in": "r²SCAN+rVV10", "starting_structure": "a calculated one from the Open Quantum Materials Database"}, "values": {"mean_charges_e": {"Cs": 0.81, "Sn": 1.38, "Se": -0.99, "S": -1.01}, "mean_basin_volumes_Å3": {"Cs": 40.5, "Sn": 20.5, "Se": 45.5, "S": 36.6}}, "ground_state": {"method": "r²SCAN+rVV10", "program": "our DFT code", "energy_above_hull_meV_per_atom": 0, "magnetic_order": "none"}, "notes_on_the_results": {"notes": ["The remaining notes are on the crystal's structure and ground state.", "The crystal's relaxation began in space group P-1 with 12 atoms in the primitive cell, and ended within 0.03 Å of the higher symmetry of space group C2/m."]}, "run_times": {"this_property": ["Our DFT code, r²SCAN+rVV10 single point with Bader charges (12 atoms, 90 k-points): 24 s on 16 vCPUs (Intel Xeon)."]}}